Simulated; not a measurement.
{"formula": "TiB", "space_group": "Cmcm", "property": "plasma frequency and Fermi velocity", "method": {"name": "r²SCAN", "program": "The DFT code and BoltzTraP2 26.3.1", "known_error": "In our tests on 28 metals, its plasma frequencies missed the measured ones by 13% in the median and were mostly too high, most of all in the magnets Fe and FeSn, at 1.7 and 2.6 times the measured."}, "notes": ["BoltzTraP2 interpolated the bands from 736 irreducible k-points. The sums over the Fermi surface are at 300 K, without spin–orbit coupling. The plasma frequency is Drude's, unscreened. All electrons are taken to have one mean free path λ, which isn't calculated. Correlations that make electrons heavier are left out."], "values": {"plasma_frequency_eV": 4.73, "rms_fermi_velocity_1e5_m_per_s": 4.42, "resistivity_times_mean_free_path_1e-16_ohm_m2": 9.96, "lowest_plasma_frequency_eV": 3.4, "highest_plasma_frequency_eV": 6.37, "resistivity_times_mean_free_path_along_best_axis_1e-16_ohm_m2": 5.48, "resistivity_times_mean_free_path_along_worst_axis_1e-16_ohm_m2": 19.2}, "structure": {"cell": {"a": 3.279, "b": 8.469, "c": 3.048}, "sites": [["Ti", "4c", 0, 0.1438, 0.25], ["B", "4c", 0, 0.4415, 0.25]], "relaxed_in": "r²SCAN", "starting_structure": "a calculated one from the Alexandria database"}, "ground_state": {"method": "r²SCAN", "program": "dft", "energy_above_hull_meV_per_atom": 0, "magnetic_order": "none"}, "notes_on_the_results": {"notes": ["The plasma frequency is 6.37 eV along c, 3.86 along b and 3.40 along a, with a root mean square of 4.73. On their own k-mesh, these sums have 0.46 states per eV and atom at the Fermi level.", "The resistivity times λ is 5.48 × 10⁻¹⁶ Ω m² along c, 15.0 along b and 19.2 along a, with a harmonic mean of 9.96."]}, "run_times": {"this_property": ["r²SCAN single point with band energies, 3 runs (4 atoms, 1,056 k-points): from 8 s (bands at 288 k-points) to 9 s (bands at 736 k-points) on 4 vCPUs (AMD EPYC), summing to 25 s.", "BoltzTraP2, band interpolation and Boltzmann transport, 2 runs (4 atoms, 3 bands): 5 s (288 irreducible k-points) and 6 s (736 irreducible k-points) on 4 vCPUs (Intel Xeon).", "Together these used 2.4 vCPU-minutes."]}}